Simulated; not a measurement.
{"formula": "Mg3Ru2PtSn3", "space_group": "P-62m", "property": "orbital make-up of the electronic states", "method": {"name": "r²SCAN, with Löwdin's projections of the states", "program": "our DFT code", "known_error": "In our tests on 61 crystals, our DFT code and VASP agreed within 0.05 eV on a centre and 1 point on a share nine times in ten, but another choice of orbitals often changes a share by 10 to 60% of itself, and typically moves a centre by 0.1 eV, or by 0.3 for an early metal's d and 0.7 for a metal's p."}, "notes": ["Our DFT code projects the states on free atoms' orbitals, made orthogonal by Löwdin's method, and our own script averages over energy, so counts and shares are approximate.", "A shell's centre is the mean energy of the middle 80% of its filled states, over all its element's atoms, and its marks are the means around their 10% and 90% points. Its count includes its share of the bonds, so a formally empty shell has one too.", "Energies are from the Fermi level, and states are counted down to −12 eV, or −17 for Sn 5s and Sn 5p. A shell may have gaps between its marks, so its centre is a mean and needn't be a level. Weight in a distant band can pull a mark far out, and the centre too.", "Densities of states are of both spins, and are converged to about 5%, except beside narrow peaks and in dips. Those at the Fermi level are averaged over about 0.1 eV, so beside a steep edge they take in its tail.", "The rest of the states lies in shells that aren't named, such as most elements' outer s, or in no orbital, as between the atoms. Most metals' empty p shells aren't projected on, so their neighbours' counts and shares take in part of that weight.", "These states are calculated without spin–orbit coupling, which would split Pt 5d and Sn 5p."], "structure": {"cell": {"a": 7.468, "c": 3.303}, "sites": [["Mg", "3f", 0.2738, 0, 0], ["Ru", "2c", "1/3", "2/3", 0], ["Pt", "1b", 0, 0, 0.5], ["Sn", "3g", 0.6167, 0, 0.5]], "relaxed_in": "r²SCAN", "starting_structure": "a calculated one from the Alexandria database"}, "values": {"filled_shells": {"Ru 4d": {"electrons_per_atom": 7.8, "centre_eV": -1.88, "lower_mark_eV": -3.9, "upper_mark_eV": -0.6}, "Pt 5d": {"electrons_per_atom": 9.4, "centre_eV": -3.61, "lower_mark_eV": -4.9, "upper_mark_eV": -2.1}, "Sn 5s": {"electrons_per_atom": 1.5, "centre_eV": -7.92, "lower_mark_eV": -9.8, "upper_mark_eV": -3.4}, "Sn 5p": {"electrons_per_atom": 3.0, "centre_eV": -3.45, "lower_mark_eV": -6.5, "upper_mark_eV": -0.7}}, "states_at_the_fermi_level_per_eV_per_atom": 0.42, "mean_states_per_eV_per_atom_in_ranges_from_the_fermi_level": {"−1.5 to 0 eV": 0.73, "−0.3 to 0 eV": 0.43, "0 to 0.3 eV": 0.38, "0 to 1.5 eV": 0.33}, "shares_at_the_fermi_level_percent": {"Ru 4d": 44, "Sn 5p": 32, "Sn 5s": 4, "Pt 5d": 3, "the rest": 17}, "states_at_the_fermi_level_per_eV_per_atom_of_its_element": {"Ru 4d": 0.83, "Pt 5d": 0.13, "Sn 5s": 0.047, "Sn 5p": 0.39}}, "ground_state": {"method": "r²SCAN", "program": "our DFT code", "energy_above_hull_meV_per_atom": 80, "magnetic_order": "none"}, "notes_on_the_results": {"notes": ["Within 1.5 eV of the Fermi level the density of states, per eV and atom and averaged over about 0.1 eV, is highest (1.22) at −1.40 eV. It stays above half of that from −1.58 to −0.38 eV, which reaches beyond those 1.5 eV. Within 1.5 eV of the Fermi level it is lowest (0.22) at +0.70 eV."]}, "run_times": {"this_property": ["Our DFT code, r²SCAN single point with density of states (9 atoms, 396 k-points, 2,000-point k-mesh for the density of states): 22 s on 16 vCPUs (AMD EPYC)."]}}